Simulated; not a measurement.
{"series": "Loss of F from SiFₙMe₄₋ₙ as a radical, in the gas", "what_changes": "the number of F ligands, n", "about": "These values are gathered from the members' own records, and the series may have further members that aren't given here. A pair of members is compared in the methods that have both. The methods disagree on it if two put it in opposite orders, each by more than any stated margin, and it's otherwise too close to tell if one is within that margin. Signs are counted likewise. A percentage is null where the mean size is within the margin. Agreement between methods doesn't show that they're right.", "quantities": [{"quantity": "the reaction's enthalpy at 298 K, in kJ/mol", "methods_and_checks": ["Single points, in Gaussian bases, on PBE0-D3(BJ) structures, with shared vibrational and spin–orbit terms. CCSD(T) is in a triple-zeta basis, with MP2's correction to quadruple zeta. A member may never have been made. The check that follows covers only the members that are marked as within it. On 36 measured main-group bond enthalpies (nearly all to H, halogens or alkyls, and none of them to Ga or In), ωB97M-V is off by a mean of 10 kJ/mol (3.1%), and passes the marks that were set beforehand."], "members": [{"member": "SiMe3F", "note": "It's within the check.", "ωB97M-V": 671.9, "PBE0-D3(BJ)": 640.6, "r²SCAN-D4": 651.3, "ωB97M(2)": 666.1, "CCSD(T)": 666.7}, {"member": "SiMe2F2", "note": "It's within the check.", "ωB97M-V": 684.3, "PBE0-D3(BJ)": 654.3, "r²SCAN-D4": 665.3, "ωB97M(2)": 679.4, "CCSD(T)": 683.0}, {"member": "SiMeF3", "note": "It's within the check.", "ωB97M-V": 686.5, "PBE0-D3(BJ)": 658.4, "r²SCAN-D4": 669.1, "ωB97M(2)": 682.3, "CCSD(T)": 689.4}, {"member": "SiF4", "note": "It's within the check.", "ωB97M-V": 681.2, "PBE0-D3(BJ)": 654.2, "r²SCAN-D4": 664.1, "ωB97M(2)": 675.5, "CCSD(T)": 686.8}], "agreement": {"margin": 4.0, "all methods": {"on_each_member's_sign": {"agree": 4, "disagree": 0}, "on_each_pair's_order": {"agree": 3, "disagree": 0, "too_close_to_tell": 3}}, "PBE0-D3(BJ) against ωB97M-V": {"on_each_member's_sign": {"agree": 4, "disagree": 0}, "on_each_pair's_order": {"agree": 4, "disagree": 0, "too_close_to_tell": 2}, "mean_difference": -29.1, "mean_absolute_difference_as_percent_of_the_mean_size": 4.3, "mean_absolute_difference_in_changes_between_members_as_percent_of_their_mean_size": 31.6}, "r²SCAN-D4 against ωB97M-V": {"on_each_member's_sign": {"agree": 4, "disagree": 0}, "on_each_pair's_order": {"agree": 4, "disagree": 0, "too_close_to_tell": 2}, "mean_difference": -18.5, "mean_absolute_difference_as_percent_of_the_mean_size": 2.7, "mean_absolute_difference_in_changes_between_members_as_percent_of_their_mean_size": 25.8}, "ωB97M(2) against ωB97M-V": {"on_each_member's_sign": {"agree": 4, "disagree": 0}, "on_each_pair's_order": {"agree": 4, "disagree": 0, "too_close_to_tell": 2}, "mean_difference": -5.15, "mean_absolute_difference_as_percent_of_the_mean_size": 0.8, "mean_absolute_difference_in_changes_between_members_as_percent_of_their_mean_size": 11.9}, "CCSD(T) against ωB97M-V": {"on_each_member's_sign": {"agree": 4, "disagree": 0}, "on_each_pair's_order": {"agree": 3, "disagree": 0, "too_close_to_tell": 3}, "mean_difference": 0.5, "mean_absolute_difference_as_percent_of_the_mean_size": 0.6, "mean_absolute_difference_in_changes_between_members_as_percent_of_their_mean_size": 78.0}}}, {"quantity": "the length of the bond that breaks, in Å", "methods_and_checks": ["Relaxed in PBE0-D3(BJ), in the DFT code. On 33 measured gas-phase bond lengths, PBE0-D3(BJ) is off by a mean of 0.009 Å (0.5%), and passes the marks that were set beforehand."], "members": [{"member": "SiMe3F", "PBE0-D3(BJ)": 1.615}, {"member": "SiMe2F2", "PBE0-D3(BJ)": 1.597}, {"member": "SiMeF3", "PBE0-D3(BJ)": 1.579}, {"member": "SiF4", "PBE0-D3(BJ)": 1.561}]}]}